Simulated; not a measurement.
{"layers_of": "MoCp", "formula": "MoC5H5", "series": "Only the coverage changes.", "abbreviations": {"Cp": "cyclopentadienyl, C5H5"}, "face": "Mo₅Si₃(110)", "about": "Part of a network of reactions for the thermal atomic layer deposition of Mo5Si3 on itself. The slab was cut from the crystal at rev-vdW-DF2's lattice (a = 9.661, c = 4.905 Å), and is 6.8 Å thick, with its lowest 39% of atoms held and Si outermost. In rev-vdW-DF2 it had the lowest surface energy of 18 endings of 3 low-index faces that aren't polar, each in its smallest cell, at chemical potentials midway between those of the film's equilibria with its two neighbouring solids. In rev-vdW-DF2's tests of this slab with Cl, CO and an adatom, a finer k-mesh than the energies' moved an energy of adsorption by up to 0.01 eV (0.7%), a wider cell (where the site was the same) by 0.010 eV (0.5%), and more held layers by 0.11 eV (5.8%), where the percentages are of those energies' mean size.", "method": "Plane-wave PAW DFT in our DFT code. rev-vdW-DF2 made the structures and vibrations, from starts that learned potentials proposed, and r²SCAN+rVV10, optB88-vdW and RPBE are single points on those structures. optB88-vdW is close kin to rev-vdW-DF2, so their agreement shows little. RPBE has no dispersion, so it binds large fragments too weakly, to the slab and to each other. A star marks what is adsorbed. Energies are electronic, with no zero-point energy unless they say so. PET-MAD ran with D3 dispersion. The slab is Mo30Si24, with its lowest 21 atoms held, in a cell of 1.01 nm² by 27.5 Å, with a dipole correction. Its k-mesh is 2×2 shifted for structures and 3×3 for energies, which are extrapolated from a Gaussian smearing of 0.2 eV. Each energy had a search for lower electronic states. rev-vdW-DF2's also tested for a magnet, and the other methods have spin only where it found one. Each layer is the lowest that was found with every copy whole and touching the slab, and with no atom of the slab over about 1.8 Å from its site. It has to repeat with the cell, so an order that doesn't fit is missed. Copies may not come within bonding distance, of about 1.25 single bonds, except by metal, Si or B atoms, or as bare P. Nothing here tests a layer against breaking up, or against a compound of the film. The cell holds only a few copies, and some counts can't pack evenly in it. So where the binding jumps, and by how much, depends on the cell as well as on the ligand. ", "known_errors": ["Against 9 binding energies of H, O and small molecules on Ru, Rh and Ir, derived from measurements, the mean absolute error was 0.33 eV (29% of the mean size) in rev-vdW-DF2, 0.49 (43%) in r²SCAN+rVV10, 0.33 (29%) in optB88-vdW and 0.29 (25%) in RPBE. In rev-vdW-DF2, all of them were too strong. RPBE's error is mostly that of NH₃ and two alkanes, which it binds too weakly or not at all. In rev-vdW-DF2, 7 differences between them of over 0.2 eV (0.61 on average) were 25% off, and 100% had the right sign. So rev-vdW-DF2 missed our pass mark (0.2 eV and 25%, with differences under 50% off and 85% right in sign). Trends between faces are barely tested. No measured case had a halogen, a precursor or a large ligand, or was on Mo or a compound.", "Against the 7 densest layers seen in vacuum on Ru and Rh, the mean absolute error was 0.10 of a layer (17% of the mean size) in rev-vdW-DF2, 0.14 (23%) in r²SCAN+rVV10, 0.10 (17%) in optB88-vdW and 0.08 (14%) in RPBE. Ours end where one more molecule binds by under 30 kT, partly at assumed temperatures, and Cl's and Br's were 56% and 31% too dense in rev-vdW-DF2, though slow sticking may limit the measured ones. Against 2 measured falls of binding with coverage on Ru, the mean absolute error was 0.18 eV (41% of the mean size) in rev-vdW-DF2, 0.15 (34%) in r²SCAN+rVV10, 0.18 (40%) in optB88-vdW and 0.07 (16%) in RPBE. So rev-vdW-DF2 met our pass mark (20% in the layers, and 0.2 eV and 50% in the falls). No measured case was of a large ligand, or on Mo or a compound.", "For 42 random fragments and faces, a search twice as long from another seed differed by 0.010 eV a copy on average over 216 counts (4% of their mean change with coverage), and 0.24 at worst, where no atom of the slab had moved by over 0.8 Å. Where one had, it was 0.037 eV a copy on average over 69 counts (11% of their mean change with coverage), and 0.23 at worst.", "In 54 random cases with no spin in the narrower cells, VASP's r²SCAN+rVV10 gave the changes in a copy's mean energy with coverage within 0.011 eV of this program's on average (2.4% of their mean size), and 0.05 eV at worst."], "search": "At each count the learned potential PET-MAD began 48 to 96 relaxations, of ordered and random arrangements and of changes to the lowest. Another learned potential also ranked the lowest, with short anneals. DFT relaxed up to 4 of each count, and a lower one may exist.", "reaction": "Mo(solid) + 5 CH4(g) → Mo(Cp)* + 7.5 H2(g)", "how_to_read": "A further copy's energy is the mean for those added since the row before. Structures have z from the clean slab's highest atom, and leave out H. Distances between copies leave out H.", "clean_face_in_rev-vdW-DF2": {"sides_Å": [[10.04, 0.0], [-0.74, 10.01]], "repeats_of_its_smallest_cell": 3, "work_function_eV": 4.92, "highest_atoms_Å": "Mo 1.76 9.10 -2.03; Mo 5.35 5.76 -2.03; Mo 8.95 2.43 -2.03; Mo 5.74 2.58 -2.03; Mo 8.59 9.25 -2.03; Mo 2.15 5.92 -2.03; Si 4.12 0.83 -0.90; Si 6.97 7.51 -0.90; Si 0.53 4.17 -0.90; Mo 3.24 3.49 -1.02; Mo 6.84 0.16 -1.02; Mo -0.35 6.83 -1.02; Mo 1.40 1.51 -1.02; Mo 4.26 8.19 -1.02; Mo 7.85 4.85 -1.02; Si 0.16 9.18 0.00; Si 3.75 5.84 0.00; Si 7.34 2.50 0.00; Si 1.95 7.51 0.00; Si 5.55 4.17 0.00; Si 9.14 0.83 0.00"}, "layers": [{"copies": 1, "per_nm²": 1.0, "each_further_copy_eV": {"rev-vdW-DF2": 4.21, "r²SCAN+rVV10": 4.78, "optB88-vdW": 4.22, "RPBE": 5.43, "range": "1.22 eV, 26% of their mean size (0.57 eV without RPBE)", "signs": "agree"}, "in_rev-vdW-DF2": {"copies_by_their_bonds": {"Mo to 3 Mo and 3 Si": 1}, "bonds_to_the_slab_Å": {"Mo–Mo": "2.95 to 3.10", "Mo–Si": "2.41 to 2.45"}, "mean_bader_charge_e": 0.24, "work_function_eV": 4.37, "largest_move_of_a_slab_atom_Å": 0.12, "structure_Å": "Mo 8.01 8.62 0.84; C 6.57 8.77 2.66; C 7.78 9.42 3.02; C 8.83 8.45 3.02; C 8.26 7.19 2.65; C 6.86 7.39 2.43"}}, {"copies": 2, "per_nm²": 2.0, "each_further_copy_eV": {"rev-vdW-DF2": 4.38, "r²SCAN+rVV10": 4.95, "optB88-vdW": 4.36, "RPBE": 5.81, "range": "1.45 eV, 30% of their mean size (0.59 eV without RPBE)", "signs": "agree"}, "mean_of_all_copies_eV": {"rev-vdW-DF2": 4.3, "r²SCAN+rVV10": 4.86, "optB88-vdW": 4.29, "RPBE": 5.62}, "in_rev-vdW-DF2": {"copies_by_their_bonds": {"Mo to 3 Mo and 3 Si": 2}, "bonds_to_the_slab_Å": {"Mo–Mo": "2.97 to 3.19", "Mo–Si": "2.42 to 2.49"}, "to_the_nearest_other_copy_Å": "3.57", "mean_bader_charge_e": 0.2, "work_function_eV": 4.11, "largest_move_of_a_slab_atom_Å": 0.14, "structure_Å": "Mo 5.23 1.88 0.85; C 5.72 0.33 2.53; C 6.24 1.59 2.95; C 5.14 2.49 3.11; C 3.95 1.79 2.79; C 4.30 0.45 2.43; Mo 1.45 5.36 0.85; C 1.52 6.13 3.06; C 2.03 4.79 3.04; C 0.97 3.92 2.65; C -0.19 4.72 2.42; C 0.15 6.08 2.65"}}, {"copies": 3, "per_nm²": 3.0, "each_further_copy_eV": {"rev-vdW-DF2": 4.72, "r²SCAN+rVV10": 5.22, "optB88-vdW": 4.69, "RPBE": 6.73, "range": "2.04 eV, 38% of their mean size (0.53 eV without RPBE)", "signs": "agree"}, "mean_of_all_copies_eV": {"rev-vdW-DF2": 4.44, "r²SCAN+rVV10": 4.98, "optB88-vdW": 4.42, "RPBE": 5.99}, "in_rev-vdW-DF2": {"copies_by_their_bonds": {"Mo to 3 Mo and 3 Si": 3}, "bonds_to_the_slab_Å": {"Mo–Mo": "2.88 to 3.29", "Mo–Si": "2.42 to 2.48"}, "to_the_nearest_other_copy_Å": "3.08 to 3.15", "mean_bader_charge_e": 0.14, "work_function_eV": 3.98, "largest_move_of_a_slab_atom_Å": 0.23, "structure_Å": "Mo 5.88 6.57 0.90; C 4.75 7.36 2.76; C 5.40 6.17 3.18; C 6.81 6.36 3.06; C 7.03 7.69 2.59; C 5.76 8.30 2.41; Mo 1.37 5.39 0.87; C -0.25 6.00 2.35; C 0.97 6.48 2.89; C 1.78 5.35 3.21; C 1.05 4.17 2.88; C -0.21 4.57 2.36; Mo 5.11 1.96 0.88; C 5.65 1.27 3.06; C 5.43 2.67 3.08; C 4.07 2.91 2.71; C 3.45 1.65 2.49; C 4.42 0.64 2.69"}}, {"copies": 4, "per_nm²": 4.0, "each_further_copy_eV": {"rev-vdW-DF2": 6.11, "r²SCAN+rVV10": 6.77, "optB88-vdW": 6.08, "RPBE": 8.13, "range": "2.05 eV, 30% of their mean size (0.69 eV without RPBE)", "signs": "agree"}, "mean_of_all_copies_eV": {"rev-vdW-DF2": 4.86, "r²SCAN+rVV10": 5.43, "optB88-vdW": 4.84, "RPBE": 6.53}, "in_rev-vdW-DF2": {"copies_by_their_bonds": {"Mo to 3 Mo and 3 Si": 3, "Mo to 1 Mo and 2 Si": 1}, "bonds_to_the_slab_Å": {"Mo–Mo": "2.90 to 3.44", "Mo–Si": "2.42 to 2.62"}, "to_the_nearest_other_copy_Å": "2.36 to 3.09", "contacts_of_bonding_length_between_copies": {"Mo–Mo": 1, "C–Mo": 1, "H–Mo": 1}, "mean_bader_charge_e": 0.11, "work_function_eV": 3.52, "largest_move_of_a_slab_atom_Å": 0.28, "structure_Å": "Mo 5.89 6.58 0.84; C 5.65 6.63 3.20; C 5.05 7.80 2.66; C 6.08 8.58 2.03; C 7.30 7.82 2.11; C 7.04 6.64 2.88; Mo 5.12 1.84 1.08; C 3.58 0.61 2.32; C 4.71 0.85 3.16; C 4.81 2.26 3.36; C 3.76 2.88 2.65; C 2.97 1.87 2.04; Mo 1.37 5.52 0.97; C 1.20 4.55 3.12; C -0.04 5.12 2.75; C 0.14 6.53 2.64; C 1.49 6.83 2.95; C 2.15 5.61 3.22; Mo 6.80 10.83 1.89; C 6.86 11.28 4.27; C 7.31 12.41 3.52; C 8.51 12.02 2.84; C 8.79 10.66 3.19; C 7.76 10.21 4.05"}}, {"copies": 5, "per_nm²": 5.0, "each_further_copy_eV": {"rev-vdW-DF2": 8.79, "r²SCAN+rVV10": 9.49, "optB88-vdW": 8.72, "RPBE": 10.53, "range": "1.81 eV, 19% of their mean size (0.77 eV without RPBE)", "signs": "agree"}, "mean_of_all_copies_eV": {"rev-vdW-DF2": 5.64, "r²SCAN+rVV10": 6.24, "optB88-vdW": 5.61, "RPBE": 7.33}, "in_rev-vdW-DF2": {"copies_by_their_bonds": {"Mo to 3 Mo and 3 Si": 3, "Mo to 1 Mo and 2 Si": 2}, "bonds_to_the_slab_Å": {"Mo–Mo": "2.82 to 3.22", "Mo–Si": "2.42 to 2.52"}, "to_the_nearest_other_copy_Å": "2.28 to 2.58", "contacts_of_bonding_length_between_copies": {"H–Mo": 2, "C–Mo": 2, "Mo–Mo": 2}, "mean_bader_charge_e": 0.1, "work_function_eV": 4.36, "largest_move_of_a_slab_atom_Å": 0.18, "structure_Å": "Mo 3.68 7.44 1.81; C 2.37 7.20 5.09; C 3.03 7.37 6.28; C 4.03 8.39 6.10; C 3.95 8.85 4.81; C 2.97 8.06 4.07; Mo 5.27 1.76 0.78; C 4.74 -0.09 2.01; C 4.07 1.01 2.61; C 5.04 1.91 3.12; C 6.32 1.39 2.81; C 6.15 0.16 2.09; Mo 5.92 6.41 1.04; C 6.22 7.38 3.13; C 5.81 6.03 3.37; C 6.80 5.17 2.80; C 7.83 5.99 2.26; C 7.47 7.35 2.42; Mo 1.59 5.18 0.93; C 0.17 3.99 2.30; C 0.68 5.08 3.06; C 2.10 4.90 3.18; C 2.46 3.73 2.47; C 1.26 3.11 1.99; Mo 10.76 0.90 1.99; C 9.51 1.46 3.84; C 9.22 0.11 3.50; C 10.40 -0.67 3.72; C 11.40 0.21 4.22; C 10.86 1.52 4.28"}}, {"copies": 6, "per_nm²": 6.0, "each_further_copy_eV": {"rev-vdW-DF2": 10.18, "r²SCAN+rVV10": 11.08, "optB88-vdW": 10.24, "RPBE": 12.46, "range": "2.28 eV, 21% of their mean size (0.90 eV without RPBE)", "signs": "agree"}, "mean_of_all_copies_eV": {"rev-vdW-DF2": 6.4, "r²SCAN+rVV10": 7.05, "optB88-vdW": 6.38, "RPBE": 8.18}, "in_rev-vdW-DF2": {"copies_by_their_bonds": {"Mo to 2 Si": 2, "C to 1 Mo; H to 1 Mo; Mo to 3 Mo and 3 Si": 2, "Mo to 1 Si": 1, "C to 1 Mo; C to 2 Mo; H to 1 Mo; Mo to 3 Mo and 3 Si": 1}, "bonds_to_the_slab_Å": {"C–Mo": "2.20 to 2.63", "H–Mo": "1.97 to 2.02", "Mo–Mo": "2.93 to 3.32", "Mo–Si": "2.41 to 2.90"}, "to_the_nearest_other_copy_Å": "2.05 to 2.95", "contacts_of_bonding_length_between_copies": {"C–Mo": 6, "H–Mo": 3, "Mo–Mo": 4}, "mean_bader_charge_e": -0.03, "work_function_eV": 3.93, "moment_of_the_cell_μB": 0.69, "largest_move_of_a_slab_atom_Å": 0.4, "structure_Å": "Mo 4.09 5.82 3.03; C 3.93 5.44 5.39; C 4.99 4.64 4.88; C 4.44 3.70 3.98; C 3.03 3.93 3.93; C 2.71 5.01 4.80; Mo 8.12 1.36 2.24; C 8.36 2.24 4.52; C 9.33 1.22 4.32; C 8.65 -0.02 4.16; C 7.26 0.25 4.27; C 7.08 1.64 4.47; Mo 11.92 6.89 2.37; C 11.47 8.20 5.16; C 11.10 7.52 6.31; C 9.99 6.68 6.00; C 9.68 6.83 4.66; C 10.62 7.76 4.06; Mo 2.89 -0.01 0.91; C 3.85 0.75 2.91; C 4.15 1.65 1.86; C 2.93 2.23 1.38; C 1.87 1.60 2.13; C 2.44 0.71 3.08; Mo 5.91 6.37 0.98; C 6.03 7.30 3.30; C 6.26 8.12 2.10; C 4.93 8.28 1.51; C 3.94 7.94 2.60; C 4.69 7.63 3.81; Mo 9.41 3.00 1.02; C 9.73 4.38 2.72; C 10.44 5.27 1.77; C 9.36 5.92 0.94; C 8.05 5.54 1.50; C 8.33 4.50 2.50"}}], "denser_layers": "The search stopped once further copies bound over 3.5 eV more weakly than a lone one on PET-MAD. Beyond 4 in the cell further copies bind over 3.5 eV more weakly than a lone one in rev-vdW-DF2, so those rows are forced packings. A real layer may saturate well before that.", "lower_structures": ["In rev-vdW-DF2, with 6 in the cell, a start in which a copy broke up ended 1.08 eV a cell lower, so that layer is at best metastable."], "whether_the_methods_agree_on_further_copies": {"margin_eV": 0.05, "on_each_member's_sign": {"agree": 6, "disagree": 0}, "on_each_pair's_order": {"agree": 15, "disagree": 0}}, "doubts": ["Some of these results are doubtful; see the notes after them."], "notes_on_the_results": {"doubts": ["The layer of 6 had the program's warning on its electronic state: cancelled moments."]}, "run_times": ["a search for a fragment's layers with the learned potential PET-MAD (120 atoms): 3,940 s on 16 vCPUs (Intel Xeon).", "anneals by molecular dynamics, and relaxations with a learned potential, and not DFT, 6 runs (65 to 120 atoms): 77 to 146 s each on one shared H100.", "relaxations with a learned potential, and not DFT, 6 runs (65 to 120 atoms): 1 to 3 s each on one shared H100.", "rev-vdW-DF2 relaxation of a slab in our DFT code, 22 runs (54 to 120 atoms): 20 to 1,457 s each on 16 vCPUs (AMD EPYC, Intel Xeon).", "rev-vdW-DF2 single point on a slab in our DFT code, with a search for lower electronic states, 7 runs (54 to 109 atoms): 19 to 740 s each on 16 vCPUs (AMD EPYC, Intel Xeon).", "r²SCAN+rVV10 single point on a slab in our DFT code, with a search for lower electronic states, 6 runs (54 to 109 atoms): 104 to 456 s each on 16 vCPUs (AMD EPYC, Intel Xeon).", "optB88-vdW single point on a slab in our DFT code, with a search for lower electronic states, 6 runs (54 to 109 atoms): 41 to 166 s each on 16 vCPUs (AMD EPYC, Intel Xeon).", "RPBE single point on a slab in our DFT code, with a search for lower electronic states, 6 runs (54 to 109 atoms): 48 to 433 s each on 16 vCPUs (AMD EPYC, Intel Xeon).", "rev-vdW-DF2 single point on a slab in our DFT code, with a search for lower electronic states (120 atoms): 368 s on 32 vCPUs (Intel Xeon).", "r²SCAN+rVV10 single point on a slab in our DFT code, with a search for lower electronic states (120 atoms): 1,473 s on 32 vCPUs (Intel Xeon).", "optB88-vdW single point on a slab in our DFT code, with a search for lower electronic states (120 atoms): 389 s on 32 vCPUs (Intel Xeon).", "RPBE single point on a slab in our DFT code, with a search for lower electronic states (120 atoms): 217 s on 32 vCPUs (AMD EPYC)."]}